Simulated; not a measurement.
{"formula": "KTlFe2Cl8", "space_group": "C2/m", "property": "magnetic ground state among collinear orders", "method": {"name": "r²SCAN+U+rVV10 (U = 2.5 eV on Fe)", "program": "dft", "known_error": "On oxides and halides with a U in our tests, it told rightly whether a magnet has a net moment or is an antiferromagnet in 158 of 184, missed measured ordered moments by 0.3 μB on average, and gave an order to 10 of 11 that really have none. Its competing phases and elements may have used any of our builds. Put on one zero, their energies agreed within 0.13 meV per atom in nine of ten, but about one magnetic run in fifty ended in another state."}, "notes": ["The moments are spins alone, and a site's is that within a sphere whose radius is about 0.4 of its atom's shortest bond.", "A label such as Cl1 counts that element's sites, in the structure's order.", "The values with spin–orbit coupling rest on a further run, with no atom moved and the spins started along c. All the others leave it out.", "In our tests on five chlorides and bromides, the gap in r²SCAN with a U was up to 1.5 eV too narrow."], "caution": "Some of these results are doubtful; see the notes after them.", "values": {"magnetic_order": "antiferromagnetic", "kind_of_order_is_decided_in_this_method": true, "net_moment_μB_per_formula_unit": 0.0, "site_moments_μB": {"Fe": [3.9, -3.9], "Cl1": [0.14, -0.14], "Cl2": [0.14, -0.14], "Cl3": [0.14, -0.14]}, "with_spin_orbit": {"sizes_of_spin_moments_μB": {"Fe": 3.9}}, "without_it_on_the_same_k_points": {"sizes_of_spin_moments_μB": {"Fe": 3.9}}, "list_of_orders": [{"order": "the ground state's order (spins opposed in none of the Fe–Fe pairs at 5.25 Å, none at 5.28 Å and half at 6.10 Å)", "energy_meV_per_magnetic_atom": -2.3}, {"order": "spins opposed in all of the Fe–Fe pairs at 5.25 Å, none at 5.28 Å and half at 6.10 Å", "energy_meV_per_magnetic_atom": -1.9}, {"order": "spins opposed in none of the Fe–Fe pairs at 5.25 Å, all at 5.28 Å and half at 6.10 Å", "energy_meV_per_magnetic_atom": -1.3}, {"order": "spins opposed in none of the Fe–Fe pairs at 5.25 Å, all at 5.28 Å and none at 6.10 Å", "energy_meV_per_magnetic_atom": -1.0}, {"order": "parallel spins", "energy_meV_per_magnetic_atom": 0}]}, "structure": {"cell": {"a": 9.877, "b": 7.161, "c": 10.2, "beta": 89.22}, "sites": [["K", "2a", 0, 0, 0], ["Tl", "2c", 0, 0, 0.5], ["Fe", "4i", 0.4337, 0, 0.7516], ["Cl", "4i", 0.3186, 0, 0.9383], ["Cl", "4i", 0.3228, 0, 0.5654], ["Cl", "8j", 0.0651, 0.2492, 0.752]], "relaxed_in": "r²SCAN+U+rVV10 (U = 2.5 eV on Fe)", "starting_structure": "a calculated one from the Alexandria database"}, "ground_state": {"method": "r²SCAN+U+rVV10", "program": "dft", "energy_above_hull_meV_per_atom": 30}, "notes_on_the_results": {"notes": ["By their coarse meshes of k-points, the list's energies can be several meV off.", "The crystal's relaxation moved far from the starting structure.", "Spins are parallel out to 5.28 Å, and opposed in half of the Fe–Fe pairs at 6.10 Å and in 3/4 at 7.16 Å.", "This is the lowest state found from 18 collinear starts. The list's distances and energies, per Fe, are from rougher runs with fewer k-points, on the structure relaxed from parallel spins. With the full k-points, and relaxed only where that promised a gain, this state lies 2.3 meV per Fe below parallel spins. Relaxing this order promised next to no gain, so its structure is the one to which the parallel start relaxed. The list leaves out further states, from −0.9 up."]}}